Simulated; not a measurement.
{"formula": "Cu2ZrTe3", "space_group": "C2/m", "property": "vacancy", "of": {"defect": "Te vacancy", "site": ["Te", "4i", 0.4154, 0, 0.6372], "charge": 0}, "method": {"name": "r²SCAN+rVV10 supercell, relaxed in a fixed cell", "program": "dft", "known_error": "In 25 pure metals the vacancy's energy was 0.3 eV from the measured one on average and up to 1.1 eV off; no alloy or metallic compound was checked, and of magnetic compounds only two oxides, whose O vacancies were 0.3 and 0.9 eV too high."}, "notes": ["It is in a supercell of 48 atoms that repeats every 10.9 Å.", "In the compound the chemical potential of Te is at most its element's, and wherever it is lower, the vacancy costs less by as much.", "An element's sites are numbered in the order in which the structure lists them.", "The values leave out spin–orbit coupling.", "The remaining notes are on the crystal's structure and ground state.", "r²SCAN+rVV10 puts Cu's and Ag's filled d levels too high, so such a compound's gap is typically 0.6 to 1.1 eV too narrow, and can close."], "values": {"formation_energy_with_its_atom_put_in_its_element_eV": 2.85, "the_same_with_no_atom_moved_eV": 4.06, "element_as": "trigonal Te (space group P3_121)", "change_of_net_moment_muB": 0.0}, "structure": {"cell": {"a": 20.375, "b": 4.062, "c": 7.289, "beta": 98.83}, "sites": [["Cu", "4i", 0.0487, 0, 0.1482], ["Cu", "4i", 0.2857, 0, 0.576], ["Zr", "4i", 0.3539, 0, 0.9493], ["Te", "4i", 0.079, 0, 0.8171], ["Te", "4i", 0.2499, 0, 0.2204], ["Te", "4i", 0.4154, 0, 0.6372]], "relaxed_in": "r²SCAN+rVV10", "starting_structure": "a calculated one from the Materials Project"}, "ground_state": {"method": "r²SCAN+rVV10", "program": "dft", "energy_above_hull_meV_per_atom": 0, "magnetic_order": "none"}, "notes_on_the_results": {"notes": ["Of the sites that DFT relaxed, the cheapest is Te3.", "Relaxing moves the nearest atoms: 3 Cu by between 0.24 Å inwards and 0.17 Å outwards; 1 Zr by 0.11 Å inwards. That counts only the distance from the site, and the whole move is up to 4.60 Å. The distances that shorten by 0.4 Å or more, to under 3.6 Å, are 2 Cu–Cu from 4.18 to 2.37 Å, 2 Cu–Te from 6.30 to 2.73 Å, 1 Cu–Zr from 7.62 to 3.12 Å, 2 Cu–Cu from 6.59 to 2.73 Å, 2 Cu–Te from 5.25 to 3.47 Å and 1 Cu–Te from 7.70 to 3.56 Å.", "A learned potential (PET-OMat) gave DFT its first guesses. It also pushed the atoms around this vacancy to look for other minima, and the lowest that it reached in that way led DFT to the form that counts. Such a search can miss a still lower one. Also relaxed: Te2 from a pushed guess, 0.46 eV higher (its largest move is Cu's 2.61 Å and its shortest new contact is Cu–Zr at 2.89 Å); Te2 from its first guess, 0.48 eV higher (its largest move is Cu's 2.11 Å and its shortest new contact is Cu–Cu at 2.38 Å); Te1, 0.53 eV higher (its largest move is Cu's 0.32 Å); Te3 from its first guess, 0.62 eV higher. That comparison is only on the relaxation's coarser k-points."]}, "run_times": {"this_property": ["The learned potential PET-OMat, relaxations of a supercell with a vacancy (47 atoms, 3 defect positions): 54 s on 16 vCPUs (AMD EPYC).", "r²SCAN+rVV10 relaxation in a fixed cell, 11 runs (18 k-points): from 76 s (48 atoms, 5 steps) to 6.6 min (47 atoms, 12 steps) on 16 vCPUs (Intel Xeon), summing to 35 min.", "r²SCAN+rVV10 single point, 21 runs: from 44 s (47 atoms, 18 k-points) to 5.3 min (47 atoms, 150 k-points) on 16 vCPUs, summing to 50 min.", "r²SCAN+rVV10 single point (12 atoms, 72 k-points): 29 s on 4 vCPUs (Intel Xeon).", "Together these used 23 vCPU-hours.", "Its runs, timed or not, include those on the perfect crystal, but not any shared ones behind its element's energy."]}}